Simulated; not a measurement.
{"formula": "MgVP2O7", "space_group": "P-1", "property": "Bader charges", "method": {"name": "r²SCAN+U (U = 1 eV on V), with Bader's analysis of the density", "program": "our DFT code", "known_error": "In our tests on over 100 crystals, our DFT code's and VASP's mean charges of an element differed by 0.01 e in the median, and by about 0.3 e at most, in perchlorates, where our DFT code's match a calculation with all the electrons."}, "notes": ["Sites are numbered by element in the order of the structure's list, and are given only where an element's atoms differ by 0.05 e or more.", "A Bader charge is not an oxidation state: in a salt it's usually smaller, and in an alloy it also counts how the atoms share the space.", "Our own script averages the atoms' charges, and gives any maximum of the density on a bond between two like atoms of a non-metal or metalloid to those atoms.", "The remaining notes are on the crystal's structure and ground state.", "In our tests on oxides, the gap in r²SCAN with a U missed measured ones by 0.5 eV on average, and was about as often too wide as too narrow.", "r²SCAN+U can choose the wrong magnetic order, or give one to a crystal that really has none."], "caution": "The crystal's structure or ground state is in some doubt; see the notes after the results.", "values": {"mean_charges_e": {"Mg": 1.79, "V": 1.59, "P": 3.91, "O": -1.6}, "charges_of_unlike_sites_e": {"O1": -1.62, "O2": -1.59, "O3": -1.56, "O4": -1.59, "O5": -1.59, "O6": -1.6, "O7": -1.65}, "mean_basin_volumes_Å3": {"Mg": 4.9, "V": 11.1, "P": 2.6, "O": 14.1}}, "structure": {"cell": {"a": 5.315, "b": 6.507, "c": 7.395, "alpha": 80.3, "beta": 84.06, "gamma": 72.8}, "sites": [["Mg", "2i", 0.1858, 0.3473, 0.3465], ["V", "2i", 0.1888, 0.8404, 0.8396], ["P", "2i", 0.28, 0.3152, 0.9084], ["P", "2i", 0.2808, 0.8129, 0.4033], ["O", "2i", 0.1176, 0.652, 0.427], ["O", "2i", 0.1222, 0.5408, 0.8247], ["O", "2i", 0.1219, 0.151, 0.929], ["O", "2i", 0.1287, 0.0472, 0.3371], ["O", "2i", 0.409, 0.3122, 0.0835], ["O", "2i", 0.4341, 0.7919, 0.5721], ["O", "2i", 0.4852, 0.7536, 0.237]], "relaxed_in": "r²SCAN+U (U = 1 eV on V)", "starting_structure": "a calculated one from the Alexandria database"}, "ground_state": {"method": "r²SCAN+U", "program": "our DFT code", "energy_above_hull_meV_per_atom": 18, "magnetic_order": "antiferromagnetic"}, "notes_on_the_results": {"notes": ["The remaining notes are on the crystal's structure and ground state.", "Another structure of this formula, one from the Materials Project in space group P2_1/c, lies 9 meV per atom below the crystal."]}, "run_times": {"this_property": ["Our DFT code, r²SCAN+U single point with Bader charges (22 atoms, 168 k-points, spin-polarised): 57 s on 16 vCPUs (AMD EPYC)."]}}